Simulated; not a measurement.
{"property": "adsorption energy", "adsorbate": "AcOH", "adsorbate_name": "acetic acid", "adsorbate_formula": "C2H4O2", "surface": "bare monoclinic HfO₂(001)", "series": ["Adsorption of AcOH on bare HfO₂, changing its form and face", "Adsorption of AcOH on monoclinic HfO₂(001), changing how the surface is ended"], "definition": "The energy of the slab with one adsorbate, less those of the relaxed clean slab and the free adsorbate, so that a negative one means binding. It has no zero-point, thermal or spin–orbit term.", "method": "Plane-wave PAW DFT, with a dipole correction and Gaussian smearing of 0.01 eV, extrapolated to none. r²SCAN+rVV10 relaxed the slabs at a cutoff of 570 eV with the Γ point. rev-vdW-DF2, RPBE-D3, HSE06-D3 and ωB97M-V are self-consistent single points on those structures, at 510 eV (570 for ωB97M-V). D3 is the dftd3 library's, with zero damping for RPBE and Becke–Johnson damping for HSE06. The free adsorbate is in a box, at Γ. The DFT code's cutoffs are the middle of a smooth edge, and its single points have its search for lower electronic states. The slab's runs have no spin, and that with the adsorbate was tested for a magnetic state.", "slab": "The slab was cut from the bulk crystal, with 4 trilayers, of which the lowest is held. Its back is bare and relaxed. Its cell has 64 O and 32 Hf, and one adsorbate on one side, which is 0.95 per nm².", "search": "The learned potential PET-MAD with D3 and another learned potential proposed poses from 240 starts and 48 further moves. DFT took a few steps in 13 trials, and went on to relax 6. The search was for the whole molecule, and didn't look for its reactions, whose products may lie much lower. Starts were put in contact, so a barrier may lie between the gas and a structure here.", "known_errors": "Against 25 measured energies of small molecules on bare MgO, TiO₂ and ZnO, r²SCAN+rVV10 passed our check. It missed them by 0.12 eV on average (20% of their mean), always binding too strongly, and changes between like cases by 0.08 eV (23%). The other methods' errors in the energies were 9% in rev-vdW-DF2, 17% in RPBE-D3, 24% in HSE06-D3 and 19% in ωB97M-V. In 76 adsorptions of molecules on silicon and, less often, its oxide and nitride, mostly weak ones, the mean differences from our values corrected to CCSD(T) were 8% (0.05 eV) for r²SCAN+rVV10, 10% for rev-vdW-DF2, 12% for ωB97M-V, 15% for RPBE-D3 and 17% for HSE06-D3. In 70 random cases, two searches that were at least as thorough as this one differed by over 0.05 eV in five (by up to 1.2 eV, or about 50%), and in a sixth only one of them found a minimum with the molecule whole. So a lower structure is missed in a few per cent or more. In 25 cases, 1.3 to 2 times the area moved the energy by 0.02 eV on average (1%), and 0.19 at most. In 27 cases on nine crystalline faces, a slab half as thick again moved it by 0.01 eV on average (1%) and 0.08 at most, but on rutile TiO₂(110) the thickness moved it by up to 0.3 eV (12%).", "notes": ["The energies here count from a higher, metastable form."], "adsorption_energy_eV": {"r²SCAN+rVV10": -2.92, "rev-vdW-DF2": -2.45, "RPBE-D3": -1.9, "HSE06-D3": -2.91, "ωB97M-V": -2.97}, "agreement": "The 5 functionals agree on the sign. They span 1.07 eV, or 37% of r²SCAN+rVV10's value.", "lower_product_from_another_start": {"about": "So in r²SCAN+rVV10 the whole adsorbate is at best metastable. The barrier to this wasn't calculated and may be high, and other products may lie lower.", "binding": "It is split into C2H3O (bonded to the surface's Hf and O) and OH (bonded to the surface's Hf). Within the adsorbate 1 C–O bond opened. Within the slab 2 Hf–O bonds opened and 1 Hf–O bond formed.", "energy_from_the_same_zero_eV": {"r²SCAN+rVV10": -3.71, "rev-vdW-DF2": -3.16, "RPBE-D3": -2.6, "HSE06-D3": -3.64, "ωB97M-V": -3.8}}, "in_r²SCAN+rVV10": {"geometry": {"about": "A bond here is a distance within 0.4 Å of the sum of two covalent radii, or 0.3 Å with H.", "binding": "2 of its O are each bonded to 1 Hf of the surface; 1 of its C is bonded to 1 O of the surface. It donates 1 hydrogen bond. Within the slab 1 Hf–O bond opened and 1 Hf–O bond formed.", "bonds_to_the_surface": {"adsorbate O (which had bonds to 1 C) to surface Hf (which had bonds to 5 O)": {"ang": [1.99], "bond_index_ICOBI": [0.81]}, "adsorbate O (which had bonds to 1 C and 1 H) to surface Hf (which had bonds to 6 O)": {"ang": [2.27], "bond_index_ICOBI": [0.35]}, "adsorbate C (which had bonds to 1 C and 2 O) to surface O (which had bonds to 2 Hf)": {"ang": [1.41], "bond_index_ICOBI": [0.92]}}, "hydrogen_bonds_ang": [{"adsorbate O–H···O": 2.2}], "height_of_its_lowest_O_over_the_outermost_O_ang": 0.59, "its_most_changed_bonds_free_and_adsorbed_ang": {"C–O": [[1.203, 1.346], [1.356, 1.487]], "O–H": [[0.968, 0.977]], "C–C": [[1.496, 1.502]]}, "largest_move_in_the_slab_but_for_H_ang": {"O": 1.71}, "shortest_distance_to_its_periodic_images_ang": 7.9}, "parts_of_the_energy_eV": {"straining_the_slab": 1.49, "straining_the_adsorbate": 2.65, "joining_the_two_in_those_shapes": -7.06}, "rVV10's_term_within_the_whole_eV": -0.38, "bader_charges_e": {"net_on_the_adsorbate's_atoms": -0.11, "at_its_closest_bonds_before_and_after": {"adsorbate O (which had bonds to 1 C)": [-1.23, -1.3], "surface Hf (which had bonds to 5 O)": [2.65, 2.64], "adsorbate O (which had bonds to 1 C and 1 H)": [-1.15, -1.15], "surface Hf (which had bonds to 6 O)": [2.67, 2.72]}}, "dipole_of_the_free_adsorbate_debye": 1.77, "shift_of_the_vacuum_level_on_adsorption_eV": -0.31, "other_relaxed_structures": [{"binding": "1 of its O is bonded to 2 Hf of the surface; 1 of its C is bonded to 1 O of the surface; 1 of its O is bonded to 1 Hf of the surface. Within the slab 1 Hf–O bond opened.", "closest_bonds": ["adsorbate O (which had bonds to 1 C) to surface Hf (which had bonds to 6 O), 2.12 Å", "adsorbate O (which had bonds to 1 C) to surface Hf (which had bonds to 5 O), 2.19 Å"], "energy_from_the_same_zero_eV": -2.83}, {"binding": "1 of its O is bonded to 1 Hf of the surface. It donates 1 hydrogen bond. Within the slab 1 Hf–O bond opened and 1 Hf–O bond formed.", "closest_bonds": ["adsorbate O (which had bonds to 1 C) to surface Hf (which had bonds to 5 O), 2.12 Å"], "energy_from_the_same_zero_eV": -2.29}], "structure": {"about": "In Å, from the slab's nearest atom, with z along the outward normal.", "cell_ang": [[10.179, 0.0, 0.0], [0.0, 10.368, 0.0], [0.0, 0.0, 31.0]], "adsorbate": ["C -0.67 0.17 2.31", "C -1.09 -0.07 0.89", "O -2.15 0.68 0.51", "O -1.48 -1.49 0.68", "H -1.52 0.03 2.98", "H -0.31 1.19 2.39", "H 0.13 -0.53 2.58", "H -2.45 -1.56 0.66"], "nearest_atoms_of_the_slab": ["O 0.00 0.00 0.00", "Hf -3.40 1.44 -0.82", "O -4.31 -2.54 0.01", "Hf -0.16 -1.76 -1.16", "O -1.85 -2.77 -1.71", "O -2.04 2.58 -1.64", "O 0.88 -3.05 -0.04", "Hf -3.22 -3.94 -0.92", "O 0.63 2.70 0.01", "O -4.61 2.63 0.08", "O -4.03 -0.20 -1.89", "Hf 1.68 1.17 -0.84", "O -1.27 -0.58 -2.79", "Hf -5.60 -1.34 -1.10", "O -1.79 -5.20 -0.22", "O 1.21 -0.43 -2.17", "Hf -0.58 3.85 -1.07"]}}, "orbital_levels_from_the_vacuum_eV": {"about": "A thin slab's edges differ from a thick crystal's, and may be those of either face. An empty level within 1.2 eV of the vacuum is left out.", "r²SCAN+rVV10": {"clean_slab_over_the_whole_zone": {"highest_filled": -7.39, "lowest_empty": -3.16}, "free_adsorbate": {"highest_filled": -6.82}, "with_the_adsorbate_on_the_mesh": {"highest_filled": -7.09, "lowest_empty": -2.83, "shares_of_those_on_the_adsorbate": [0.0, 0.0]}}, "HSE06": {"clean_slab_over_the_whole_zone": {"highest_filled": -8.09, "lowest_empty": -2.76}, "free_adsorbate": {"highest_filled": -7.8}, "with_the_adsorbate_on_the_mesh": {"highest_filled": -7.83, "lowest_empty": -2.47, "shares_of_those_on_the_adsorbate": [0.0, 0.0]}}}, "runs_below": "They are those on the slab with its adsorbate, and any that ran out of memory. The references' had like inputs, and are left out with their warnings. The first steps were stopped after six on purpose, which the DFT code can call a failure.", "run_times": ["relaxations with a learned potential, and not DFT (104 atoms): 51 s on one shared H100.", "search for poses with the learned potential PET-MAD-S 1.6.0 and D3 (104 atoms): 1,068 s on 16 vCPUs (AMD EPYC).", "r²SCAN+rVV10 first steps from several poses in the DFT code, 4 runs (104 atoms): 257 to 507 s each on 8 vCPUs (AMD EPYC).", "r²SCAN+rVV10 relaxation, 6 runs (104 atoms): 68 to 364 s each on 8 vCPUs (AMD EPYC).", "r²SCAN+rVV10 single point, 4 runs (104 atoms): 212 to 404 s each on 8 vCPUs (AMD EPYC).", "rev-vdW-DF2 and RPBE single points, 2 runs (104 atoms): 63 to 80 s each on 8 vCPUs (AMD EPYC).", "HSE06 single point, 2 runs (104 atoms): 17 to 18 s each on one H200.", "ωB97M-V single point, 2 runs (104 atoms): 30 to 34 s each on one H200."]}